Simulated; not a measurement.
{"formula": "AgZn2GaO4", "space_group": "I-42m", "property": "point defect", "of": {"defect": "Ni on Zn's site"}, "method": {"name": "HSE06 supercell at one k-point, with the atoms held where r²SCAN left them after a search in PBEsol, and corrected for its size", "program": "VASP 6.6.1, with our DFT code for the band gap and the permittivities, and pydefect 0.10.1 for the correction", "known_error": "Twelve levels of V to Ni in five semiconductors, none an oxide or halide, lay 0.2 eV too near the valence band on average and up to 0.75."}, "notes": ["Charges from +2 to −2 were calculated, in a supercell of 64 atoms whose images lie 9.7 Å apart. There, at one mean-value k-point, away from Γ, VASP relaxed 26 defect structures with PBEsol, and then, with r²SCAN, the best at each charge that the defect held. A relaxation stops, often at its first step in the second functional, once it is predicted to gain under 4 meV more in the first or 8 meV in the second, and that gain is counted. One that runs out of steps may have up to 50 meV left. The size correction (after Kumagai and Oba) uses a static permittivity of 9.4 to 10.9 by axis.", "VASP then ran HSE06 on four of the defect's structures and on the perfect cell, with the atoms held. Those are the states that were stable in r²SCAN or might become so, with any other spin that lay lowest in PBEsol but that neither of the two could hold, and the hybrid hasn't tested any other charge. The valence-band top is the perfect cell's highest level, moved by r²SCAN's step from its k-point to the true top, and the gap of 1.6 eV is HSE06's by our DFT code.", "Where Ni has a partly filled d or f shell, its levels are less sure, since its structures and spins come from semilocal functionals, and a hybrid too can misplace such a shell.", "An electron that might trap itself beside it wasn't sought. Only the nearest neighbours are listed, so longer bonds may be left out.", "The remaining notes are on the crystal's structure and ground state.", "r²SCAN puts Cu's and Ag's filled d levels too high, so such a compound's gap is typically 0.8 to 1.5 eV too narrow, and can close."], "structure": {"cell": {"a": 4.84, "c": 8.588}, "sites": [["Ag", "2a", 0, 0, 0], ["Zn", "4d", 0, 0.5, 0.25], ["Ga", "2b", 0, 0, 0.5], ["O", "8i", 0.2091, 0.2091, 0.3637]], "relaxed_in": "r²SCAN", "starting_structure": "a calculated one from the Alexandria database"}, "values": {"host_band_gap_eV": 1.65, "stable_charges": [1, 0], "transition_levels": [{"charges": "+1/0", "above_valence_band_eV": 0.25, "below_conduction_band_eV": 1.39}]}, "ground_state": {"method": "r²SCAN", "program": "our DFT code", "energy_above_hull_meV_per_atom": 79, "magnetic_order": "none"}, "notes_on_the_results": {"notes": ["As the Fermi level rises through the gap, the defect's charge goes from +1 to 0. (+1/0) lies 0.25 eV above the valence-band top and 1.39 eV below the conduction-band bottom. No negative state was found to be stable in the gap.", "Counting from the valence-band top, the study from r²SCAN's energies, in the same gap, has (+1/0) at 0.86 eV.", "At a charge of 0, with two unpaired electrons and 88% of the atoms' spin on one Ni, it has 4 O at 1.99 Å, where Zn had 4 O at 1.99 Å. At a charge of +1, with three unpaired electrons and 68% of the atoms' spin on one Ni, it has 4 O at 1.91 Å, where Zn had 4 O at 1.99 Å.", "In HSE06 some of the charge is in a band at a charge of +2 and −2, so those are left out."]}, "run_times": {"this_property": ["Our DFT code, r²SCAN single point (8 atoms, 5×5×5 k-mesh): 4 s on 4 vCPUs (AMD EPYC 9R45).", "Our DFT code, HSE06 single point (8 atoms, 6×6×6 k-mesh): 22 s on 16 vCPUs (AMD EPYC).", "Our DFT code, r²SCAN single point with band energies (8 atoms, 6×6×6 k-mesh, bands at 4 k-points): 7 s on 4 vCPUs (AMD EPYC).", "Our DFT code, r²SCAN DFPT Γ-point phonons, permittivity and Born charges with their ground state (8 atoms, 432 k-points, 12×12×12 k-mesh for the density and further k-points of its own for the field's response): 2.1 min on 16 vCPUs (AMD EPYC).", "pydefect, finite-size charge corrections, 29 runs: 2 to 3 s each on 4 vCPUs, summing to 59 s.", "Its runs, timed or not, include those on the perfect crystal, and the semilocal search for the defect's structures."]}}